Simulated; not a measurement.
{"formula": "Ag2Al", "space_group": "Cm", "property": "orbital make-up of the electronic states", "method": {"name": "r²SCAN, with Löwdin's projections of the states", "program": "our DFT code", "known_error": "In our tests on 61 crystals, our DFT code and VASP agreed within 0.05 eV on a centre and 1 point on a share nine times in ten, but another choice of orbitals often changes a share by 10 to 60% of itself, and typically moves a centre by 0.1 eV, or by 0.3 for an early metal's d and 0.7 for a metal's p."}, "notes": ["Our DFT code projects the states on free atoms' orbitals, made orthogonal by Löwdin's method, and our own script averages over energy, so counts and shares are approximate.", "A shell's centre is the mean energy of the middle 80% of its filled states, over all its element's atoms, and its marks are the means around their 10% and 90% points. Its count includes its share of the bonds, so a formally empty shell has one too.", "Energies are from the Fermi level, and states are counted down to −12 eV, or −17 for Al 3p. A shell may have gaps between its marks, so its centre is a mean and needn't be a level. Weight in a distant band can pull a mark far out, and the centre too.", "Densities of states are of both spins, and are converged to about 5%, except beside narrow peaks and in dips. Those at the Fermi level are averaged over about 0.1 eV, so beside a steep edge they take in its tail."], "caution": "Some of these results are doubtful; see the notes after them.", "structure": {"cell": {"a": 10.395, "b": 2.925, "c": 6.717, "beta": 102.99}, "sites": [["Ag", "2a", 0, 0, 0], ["Ag", "2a", 0.0577, 0, 0.5949], ["Ag", "2a", 0.3343, 0, 0.6632], ["Ag", "2a", 0.6815, 0, 0.311], ["Al", "2a", 0.3986, 0, 0.2761], ["Al", "2a", 0.7186, 0, 0.9227]], "relaxed_in": "r²SCAN", "starting_structure": "a calculated one from the Alexandria database"}, "values": {"filled_shells": {"Ag 4d": {"electrons_per_atom": 9.8, "centre_eV": -5.37, "lower_mark_eV": -6.7, "upper_mark_eV": -3.9}, "Al 3p": {"electrons_per_atom": 2.5, "centre_eV": -3.82, "lower_mark_eV": -7.5, "upper_mark_eV": -0.7}}, "states_at_the_fermi_level_per_eV_per_atom": 0.25, "mean_states_per_eV_per_atom_in_ranges_from_the_fermi_level": {"−1.5 to 0 eV": 0.28, "−0.3 to 0 eV": 0.27, "0 to 0.3 eV": 0.24, "0 to 1.5 eV": 0.23}, "shares_at_the_fermi_level_percent": {"Al 3p": 43, "Ag 4d": 12, "the rest": 45}, "states_at_the_fermi_level_per_eV_per_atom_of_its_element": {"Ag 4d": 0.047, "Al 3p": 0.32}}, "ground_state": {"method": "r²SCAN", "program": "our DFT code", "energy_above_hull_meV_per_atom": 13, "magnetic_order": "none"}, "notes_on_the_results": {"notes": ["Within 1.5 eV of the Fermi level the density of states, per eV and atom and averaged over about 0.1 eV, is highest (0.32) at −0.45 eV. Within 1.5 eV of the Fermi level it is lowest (0.21) at +0.95 eV.", "The rest of the states lies in shells that aren't named, such as most elements' outer s, or in no orbital, as between the atoms. At the Fermi level it is so large that the named shells are a poor description. Most metals' empty p shells aren't projected on, so their neighbours' counts and shares take in part of that weight.", "The remaining notes are on the crystal's structure and ground state.", "Another structure of this formula, one built by analogy with a form of Ag₂Ga, in space group P-62m, lies 11 meV per atom below the crystal."]}, "run_times": {"this_property": ["Our DFT code, r²SCAN single point with density of states (6 atoms, 1,014 k-points, 5,290-point k-mesh for the density of states): 56 s on 16 vCPUs (AMD EPYC)."]}}